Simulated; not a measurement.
{"formula": "Cr2RhC", "space_group": "R3m", "property": "electric field gradients and quadrupole couplings", "method": {"name": "r²SCAN", "program": "dft", "known_error": "In our tests on 74 crystals, none a known magnet or with a U, 83 quadrupole couplings lay typically 10% from the measured ones, but small ones can be far off, and in four salts with nearly degenerate d orbitals Fe's Mössbauer splittings were mostly 1.6 to 3 times too large."}, "notes": ["The gradients are for atoms at rest. Vzz is the tensor's principal value of largest size. A coupling is the size of eQVzz/h, for the isotope's tabulated quadrupole moment Q (Stone, IAEA, INDC(NDS)-0833, 2021). A site's number counts its element's sites in the structure's order.", "The gradients are those of the magnetic state, whose order, uneven filling of the orbitals or slight distortion can give a site a gradient or an asymmetry that the structure's symmetry forbids. Where it makes a site's atoms differ, the largest is given. An NQR line leaves out the hyperfine field of that order, which would split it.", "The remaining notes are on the crystal's structure and ground state.", "r²SCAN puts the magnetic metals Cr, Fe and Co too low in energy beside many of their compounds, so one that has been made can seem unstable, most of all where that element is among its competing phases.", "r²SCAN can give a metal moments that are too large, or that the real one lacks, and can choose the wrong order."], "caution": "Some of these results are doubtful; see the notes after them.", "structure": {"cell": {"a": 2.795, "c": 19.411}, "sites": [["Cr", "3a", 0, 0, 0], ["Cr", "3a", 0, 0, 0.2155], ["Rh", "3a", 0, 0, 0.442], ["C", "3a", 0, 0, 0.6059]], "relaxed_in": "r²SCAN", "starting_structure": "a calculated one from the Alexandria database"}, "values": {"sites": {"Cr1": {"Vzz_1e21_V_per_m2": -0.67, "asymmetry": 0.14, "Vzz_axis": "at 73° to its shortest bond (to C)", "isotope": "53Cr", "quadrupole_coupling_size_MHz": 2.44, "highest_NQR_line_MHz": 1.23}, "Cr2": {"Vzz_1e21_V_per_m2": -0.7, "asymmetry": 0.24, "Vzz_axis": "at 59° to its shortest bond (to C)", "isotope": "53Cr", "quadrupole_coupling_size_MHz": 2.55, "highest_NQR_line_MHz": 1.29}, "Rh": {"Vzz_1e21_V_per_m2": -1.06, "asymmetry": 0.12}, "C": {"Vzz_1e21_V_per_m2": 0.43, "asymmetry": 0.12}}}, "ground_state": {"method": "r²SCAN", "program": "dft", "energy_above_hull_meV_per_atom": 71, "magnetic_order": "antiferromagnetic"}, "notes_on_the_results": {"notes": ["By Löwdin's projections, Cr1's d orbitals hold 4.99 electrons, and dxy + dx²−y² − (dxz + dyz)/2 − dz² is −0.03, with z along the axis of Vzz; Cr2's d orbitals hold 5.06 electrons, and dxy + dx²−y² − (dxz + dyz)/2 − dz² is −0.03, with z along the axis of Vzz. These counts move charge from anions to cations, so they compare only between sites with like neighbours, and to about 0.03 electron. A positive imbalance makes Vzz more positive, but uneven p orbitals, which aren't counted, often outweigh it.", "At Rh and C, a coarser mesh of k-points may change the gradient by up to a quarter, or by 0.04 × 10²¹ V/m² where it is small.", "The remaining notes are on the crystal's structure and ground state.", "In its magnetic order, a distortion shifts atoms by up to 0.04 Å, which is averaged out in the structure that is given."]}, "run_times": {"this_property": ["r²SCAN single point with electric field gradients, 2 runs (8 atoms, spin-polarised): 77 s (2,080 k-points) and 2.8 min (4,320 k-points) on 16 vCPUs (AMD EPYC).", "r²SCAN single point (8 atoms, 3,136 k-points, spin-polarised): 2.7 min on 16 vCPUs (AMD EPYC).", "Together these used 1.8 vCPU-hours."]}}